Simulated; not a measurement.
{"formula": "CaCrTeO6", "space_group": "P-31c", "property": "refractive index and optical absorption", "method": {"name": "r²SCAN by independent particles, moved to HSE06's gap, without excitons, local fields, phonons or spin–orbit coupling", "program": "dft", "known_error": "We have no test on magnets, and in our tests on 54 other crystals with direct gaps over 1.2 eV, it missed the refractive index measured below the gap by 3% on average."}, "notes": ["The onsets share the error of HSE06's gap. In our tests on 44 magnetic insulators of 3d metals, HSE06 missed the measured gap, mostly an edge of absorption, by 0.7 eV on average, and was usually too wide.", "The remaining notes are on the crystal's structure and ground state.", "r²SCAN can choose the wrong magnetic order, or give one to a crystal that really has none."], "caution": "Some of these results are doubtful; see the notes after them.", "structure": {"cell": {"a": 5.083, "c": 10.082}, "sites": [["Ca", "2b", 0, 0, 0], ["Cr", "2c", "1/3", "2/3", 0.25], ["Te", "2d", "2/3", "1/3", 0.25], ["O", "12i", -0.0021, 0.373, 0.6444]], "relaxed_in": "r²SCAN", "starting_structure": "a calculated one from the Alexandria database"}, "values": {"refractive_index_at_long_wavelengths": 1.98, "electronic_permittivity": 3.92, "refractive_index_at_589_nm": 2.05, "refractive_index_at_589_nm_by_polarisation": {"across c": 2.1, "along c": 1.93}, "birefringence_at_long_wavelengths": 0.195, "birefringence_at_589_nm": 0.255, "abbe_number": 13, "onset_of_direct_absorption_at_1_per_μm_eV": 2.87, "onset_above_band_gap_eV": 0.05, "onset_of_direct_absorption_at_10_per_μm_eV": 2.92, "direct_absorption_at_589_nm_per_μm": 0, "efficiency_of_an_ideal_solar_cell_0.5_μm_thick_by_direct_absorption_percent": 3.6}, "ground_state": {"method": "r²SCAN", "program": "dft", "energy_above_hull_meV_per_atom": 17, "magnetic_order": "antiferromagnetic"}, "notes_on_the_results": {"notes": ["Every transition is moved up by 1.93 eV, which makes the least direct gap 2.87 eV, as in HSE06. The band gap in HSE06 is 2.82 eV, and without phonons nothing is absorbed between the two.", "The transition across r²SCAN's least direct gap is weak: its Kane energy 2|p|²/m is 0.01 eV, as a mean over polarisations. No transition at that point up to 3.0 eV higher has a mean Kane energy of 1 eV. But absorption is strong just above that gap, so the transition across the least direct gap doesn't describe the edge.", "The polarisations' onsets lie close together: their spread, from where one reaches 1 per μm to where all do, is 0.04 eV.", "Up to 10 eV, the mean ε₂, smoothed, has peaks of 1.4 at 3.0 eV, 1.6 at 4.4 eV, 1.4 at 5.1 eV and 4.3 at 8.5 eV.", "Sunlight (AM1.5G) offers 3.0 mA/cm² above the band gap of 2.82 eV, of which a film 500 nm thick on a mirror, with no reflection at its front, absorbs 1.6 by direct transitions. With only the radiative loss of a perfect absorber with that gap, a film's efficiency would be 3.6%. That is as uncertain as the absorption near the edge.", "The shift exceeds the gap that it corrects, so the strength of the absorption near the edge is uncertain. Where that absorption is strong, the index is uncertain too, even at long wavelengths. In a magnet one shift for all transitions is crude, and those within an ion's own shell, which colour many such crystals, are missing. Its magnetic order, with its orbitals, has less symmetry than the given structure, and so adds to any difference between polarisations. Domains, or warmth, would average that part out. If p, d or f levels of Te form a band edge, spin–orbit coupling mixes them, which can brighten a weak or forbidden transition, though not one that parity forbids.", "The order of its spins splits polarisations that the given structure makes alike, so the spread of the onsets is unsure, and the birefringence may owe something to that order.", "The remaining notes are on the crystal's structure and ground state.", "In its magnetic order, a distortion strains the crystal by up to 1.7% and shifts atoms by up to 0.06 Å, which is averaged out in the structure that is given.", "Without a U, the gap in r²SCAN of a compound with moments on an open d shell can be several times too narrow."]}, "run_times": {"this_property": ["HSE06 single point with band energies (36 atoms, 16 k-points, bands at 5 k-points, spin-polarised): 2.0 min on 16 vCPUs (AMD EPYC).", "r²SCAN single point with independent-particle optics, 2 runs (36 atoms, 112 k-points, spin-polarised): 85 s (1 k-point for the optics, 85 empty bands) and 80 min (140 empty bands) on 16 vCPUs (AMD EPYC).", "Together these used 22 vCPU-hours."]}}